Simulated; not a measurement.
{"material": "amorphous SiO₂/largely crystalline HfO₂ with an oxide layer of 50% V and 50% Y, at 3.6×10¹⁴ cations/cm²", "family": "thinner and thicker dipole layers between amorphous silica and largely crystalline hafnia", "design": {"dopant": "V", "codopant": "Y", "share": 50, "cations": 4}, "added_cations_1e14_per_cm2": {"V": 1.81, "Y": 1.81}, "method": "Learned potentials made this structure. NEP89 quenched the two films, and PET-MAD relaxed them, and then, with every mass set to 25 u, melted the middle of the stack at 5000 K, held it at 3200 K for 4.5 ps, cooled it to 1400 K in 9 ps and then to 100 K, and relaxed it. r²SCAN at 500 eV (PAW, Γ point, dipole correction) then relaxed it for up to 12 steps, towards 0.12 eV/Å. Atoms tagged 0 stayed where the potentials put them, and those tagged 2 moved as one body. The undoped stacks' and crystalline oxides' values were calculated beforehand in the DFT code, with the same PAW files. A threshold shift is the vacuum step of a blank, which is the same stack with a layer of HfO₂, less this stack's. The blank's layer has as many cations as this one. What HSE06 adds to the blank is taken from a blank with eight. No cell was tested for whether bonds still join the silica to the hafnia.", "check_against_measurements": "At this dose the method failed its check. With La, Al and Y, mean shifts from the blank were 0.165 V off, where predicting no shift gives 0.166, though the three came out in the measured order. From the stack with no layer, which wasn't the check's zero, they were 0.05 V off. The measured values were interpolated or scaled from other doses, and the other elements and quantities are unchecked at this one. No measured shift was compared for V. Measured with Y alone, in other stacks: −0.14 V for 0.1 nm of its oxide, and −0.22 V for 0.7 nm (Zheng et al., IEEE Transactions on Electron Devices, 2022).", "limits": "There is no silicon channel, gate metal or fixed charge, and the layer was put at the interface by hand. The potentials have no explicit long-range electrostatics. PET-MAD's energies favour large dipoles more than r²SCAN's do, so it probably exaggerates differences between layers. The slab's free faces can set its gap. The melt's height is fixed by an assumed volume for each oxide, which the added thickness mostly repeats.", "note": "This is one small glass. Its step scatters from glass to glass by 0.6 to 1.2 V, depending on the layer, so only the mean of many is a prediction. A state's shares are as the DFT code divides it among the atoms, and another division would give other shares.", "zero_of_the_shifts": "The blank only adds HfO₂ to HfO₂, which should shift nothing, yet its vacuum step lies 0.21 ± 0.05 V from that of the stack with no layer, for an unknown cause. So the zero of these shifts is unsure by about that much, and those from the blank were mostly more negative than the measured ones. This layer's mean shift is negative from the blank and positive from the stack with no layer, so the calculation doesn't show which way it moves a threshold.", "threshold_shift_of_all_cells_V": {"mean": -0.202, "standard_error": 0.075, "cells": 128, "mean_from_the_stack_with_no_layer": 0.011}, "r2SCAN": {"vacuum_step_hafnia_less_silica_eV": -1.157, "slab_gap_eV": 3.271, "highest_filled_state_shares": {"O": 0.96, "Si": 0.0, "Hf": 0.04, "Y": 0.0, "V": 0.0}, "lowest_empty_state_shares": {"O": 0.27, "Si": 0.0, "Hf": 0.07, "Y": 0.0, "V": 0.66}, "threshold_shift_V": -0.217, "largest_force_left_eV_per_angstrom": 0.047, "dopants": {"V": {"effective_coordination_number": 3.4, "oxygen_bond_angstrom": 1.711, "share_of_its_oxygens_on_Si": 0.0, "share_of_its_oxygens_on_Hf": 0.78}, "Y": {"effective_coordination_number": 3.72, "oxygen_bond_angstrom": 2.144, "share_of_its_oxygens_on_Si": 0.5, "share_of_its_oxygens_on_Hf": 0.5}}, "Si_O_Si_bridges": 46, "oxygens_on_one_Si": 4, "O_O_bonds": 0}, "structure_from_the_learned_potentials": {"cell_angstrom": [10.5, 10.5, 28.0], "elements": "O O O O Si O Si O O O O O Si O O Si Si Si O Si Si O O O Si O Si O O Si O O O Si O O O O O Si Si O O Si O O O O O Si Si O O O O O O Si Si O Si O O O Si Si O O Si O O Si O Hf Hf O O O O O O O O O O O O Hf O O Hf Hf O O O Hf Hf O O Hf O Hf Hf O Hf Hf Hf Hf O O Hf O Hf O O O O O O O O O O Hf O O O O Hf Hf Hf Hf O O O O Hf O Hf O O Hf O O O Y O Y O V O O O O O V", "tags": "010011110010000101000110111100010010000011101100100010111111000110101101212112222211122112221222111211121121112222121111211121222112122222212111111111111111", "positions_angstrom": [[7.958, 3.794, 7.65], [6.08, 8.48, 10.067], [5.118, 6.359, 5.35], [9.864, 5.05, 6.099], [2.891, 9.73, 9.527], [0.877, 2.797, 9.879], [3.41, 4.572, 10.873], [4.6, 7.951, 12.35], [9.252, 0.925, 7.802], [0.346, 1.408, 5.669], [4.84, 4.16, 11.521], [6.62, 9.999, 7.664], [1.799, 3.466, 8.613], [5.679, 4.941, 7.439], [5.818, 0.955, 5.491], [0.31, 7.79, 12.07], [1.825, 1.175, 6.346], [6.011, 8.552, 11.704], [1.164, 7.209, 6.557], [4.845, 2.131, 6.042], [5.746, 4.946, 5.806], [6.544, 3.698, 9.697], [6.657, 2.286, 11.864], [1.703, 10.051, 6.352], [1.012, 1.304, 10.567], [3.507, 6.212, 10.663], [8.108, 6.369, 11.791], [7.419, 4.902, 11.94], [5.318, 7.782, 7.68], [0.31, 5.913, 7.131], [3.46, 8.271, 6.005], [2.222, 4.22, 11.865], [8.858, 8.914, 8.831], [5.643, 9.071, 8.613], [2.8, 8.836, 10.858], [2.117, 8.838, 8.43], [7.311, 4.863, 5.341], [4.976, 3.59, 5.29], [1.847, 2.175, 7.634], [2.095, 8.552, 6.832], [9.417, 7.514, 9.397], [6.237, 10.105, 12.102], [7.815, 0.524, 10.2], [9.296, 1.217, 6.172], [9.667, 6.595, 12.513], [3.174, 3.918, 9.372], [4.357, 10.012, 8.931], [9.771, 6.56, 8.156], [8.351, 6.621, 10.218], [6.4, 3.652, 8.123], [5.002, 7.804, 6.08], [8.697, 2.614, 5.596], [0.106, 7.873, 10.468], [8.28, 0.032, 5.623], [10.335, 0.311, 10.067], [8.446, 0.782, 12.937], [1.794, 4.545, 15.257], [9.01, 0.051, 9.177], [7.358, 0.798, 11.78], [1.776, 7.079, 12.406], [6.719, 10.214, 6.027], [3.318, 1.574, 5.768], [5.481, 2.404, 7.552], [1.12, 1.109, 12.211], [1.158, 10.496, 13.45], [8.514, 4.124, 6.154], [2.365, 0.682, 9.923], [6.064, 8.851, 5.402], [6.379, 3.768, 11.291], [7.17, 7.577, 12.317], [1.253, 4.799, 7.863], [3.21, 7.476, 11.6], [6.256, 2.436, 20.886], [8.701, 9.492, 18.536], [7.721, 2.433, 22.279], [0.294, 9.172, 12.889], [10.169, 4.086, 18.948], [1.003, 5.936, 20.89], [1.004, 9.44, 20.886], [1.006, 2.439, 20.896], [8.979, 9.449, 20.689], [3.767, 7.69, 22.645], [4.874, 0.633, 19.075], [9.779, 3.578, 13.822], [4.786, 7.685, 18.948], [6.573, 4.182, 22.708], [3.73, 9.45, 20.69], [0.845, 0.697, 17.152], [2.4, 4.18, 18.788], [3.766, 4.188, 22.656], [5.143, 7.684, 21.18], [7.726, 5.933, 22.278], [2.08, 6.052, 17.194], [1.328, 7.689, 22.698], [8.982, 2.437, 20.697], [5.137, 0.686, 21.178], [6.108, 4.126, 17.404], [1.998, 2.426, 17.042], [7.119, 5.856, 16.958], [10.387, 0.689, 21.181], [2.23, 9.111, 16.71], [6.11, 0.771, 17.443], [3.567, 9.381, 18.554], [6.579, 7.684, 22.704], [3.557, 6.012, 18.63], [3.673, 8.951, 15.26], [7.726, 9.438, 22.275], [3.387, 2.37, 18.563], [10.168, 0.772, 18.931], [4.834, 2.451, 17.174], [2.476, 5.936, 22.275], [6.253, 9.435, 20.89], [2.474, 2.437, 22.284], [9.013, 4.188, 22.652], [4.462, 5.354, 16.827], [1.322, 0.686, 22.708], [10.182, 9.414, 17.139], [3.009, 7.116, 14.889], [10.064, 7.68, 19.088], [7.604, 0.76, 18.854], [9.013, 0.686, 22.654], [4.947, 4.295, 19.067], [5.525, 7.982, 15.577], [8.658, 5.936, 18.508], [6.57, 0.686, 22.704], [7.332, 2.408, 16.808], [3.764, 0.689, 22.652], [1.325, 4.19, 22.71], [10.391, 7.689, 21.177], [8.797, 2.433, 18.516], [0.828, 7.667, 17.522], [10.39, 4.186, 21.184], [7.69, 7.733, 18.36], [8.98, 5.939, 20.693], [9.018, 7.69, 22.646], [3.733, 5.934, 20.692], [2.474, 9.441, 22.274], [3.73, 2.441, 20.698], [5.138, 4.182, 21.184], [10.008, 2.324, 16.848], [6.254, 5.932, 20.893], [0.993, 4.239, 17.309], [4.544, 10.061, 16.778], [7.27, 9.658, 16.931], [10.102, 5.954, 17.105], [9.117, 1.885, 14.662], [7.626, 4.135, 18.766], [0.815, 4.803, 13.291], [0.496, 0.619, 14.83], [7.001, 7.754, 16.442], [2.658, 9.986, 13.882], [4.261, 4.839, 14.26], [2.261, 7.792, 18.935], [2.323, 0.538, 18.61], [8.176, 7.709, 15.395], [3.346, 5.478, 15.383]]}, "structure_after_r2SCAN": {"cell_angstrom": [10.5, 10.5, 28.0], "elements": "O O O O Si O Si O O O O O Si O O Si Si Si O Si Si O O O Si O Si O O Si O O O Si O O O O O Si Si O O Si O O O O O Si Si O O O O O O Si Si O Si O O O Si Si O O Si O O Si O Hf Hf O O O O O O O O O O O O Hf O O Hf Hf O O O Hf Hf O O Hf O Hf Hf O Hf Hf Hf Hf O O Hf O Hf O O O O O O O O O O Hf O O O O Hf Hf Hf Hf O O O O Hf O Hf O O Hf O O O Y O Y O V O O O O O V", "tags": "010011110010000101000110111100010010000011101100100010111111000110101101212112222211122112221222111211121121112222121111211121222112122222212111111111111111", "positions_angstrom": [[7.958, 3.794, 7.65], [6.066, 8.47, 10.059], [5.118, 6.359, 5.35], [9.864, 5.05, 6.099], [2.888, 9.738, 9.511], [0.841, 2.816, 9.834], [3.44, 4.567, 10.81], [4.561, 8.006, 12.351], [9.252, 0.925, 7.802], [0.346, 1.408, 5.669], [4.844, 4.084, 11.43], [6.62, 9.999, 7.664], [1.799, 3.466, 8.613], [5.679, 4.941, 7.439], [5.818, 0.955, 5.491], [0.289, 7.782, 11.997], [1.825, 1.175, 6.346], [5.986, 8.57, 11.685], [1.164, 7.209, 6.557], [4.845, 2.131, 6.042], [5.746, 4.946, 5.806], [6.597, 3.655, 9.688], [6.71, 2.284, 11.884], [1.703, 10.051, 6.352], [0.985, 1.316, 10.487], [3.579, 6.214, 10.647], [8.066, 6.386, 11.764], [7.375, 4.925, 11.918], [5.318, 7.782, 7.68], [0.31, 5.913, 7.131], [3.46, 8.271, 6.005], [2.22, 4.217, 11.747], [8.858, 8.914, 8.831], [5.643, 9.071, 8.613], [2.796, 8.83, 10.826], [2.117, 8.838, 8.43], [7.311, 4.863, 5.341], [4.976, 3.59, 5.29], [1.847, 2.175, 7.634], [2.095, 8.552, 6.832], [9.39, 7.506, 9.377], [6.174, 10.13, 12.068], [7.764, 0.514, 10.138], [9.296, 1.217, 6.172], [9.633, 6.613, 12.443], [3.196, 3.917, 9.314], [4.357, 10.012, 8.931], [9.771, 6.56, 8.156], [8.307, 6.632, 10.191], [6.4, 3.652, 8.123], [5.002, 7.804, 6.08], [8.697, 2.614, 5.596], [0.107, 7.849, 10.401], [8.28, 0.032, 5.623], [10.31, 0.308, 10.038], [8.477, 0.642, 12.814], [1.873, 4.482, 14.863], [8.986, 0.044, 9.156], [7.343, 0.773, 11.723], [1.739, 7.045, 12.3], [6.719, 10.214, 6.027], [3.318, 1.574, 5.768], [5.481, 2.404, 7.552], [1.095, 1.166, 12.11], [1.19, 10.498, 13.266], [8.514, 4.124, 6.154], [2.342, 0.69, 9.864], [6.064, 8.851, 5.402], [6.397, 3.746, 11.272], [7.137, 7.596, 12.287], [1.253, 4.799, 7.863], [3.193, 7.467, 11.564], [6.345, 2.396, 20.409], [8.816, 9.446, 18.06], [7.81, 2.393, 21.801], [0.298, 9.177, 12.772], [10.247, 4.089, 18.515], [1.092, 5.896, 20.412], [1.092, 9.4, 20.408], [1.095, 2.399, 20.418], [9.068, 9.409, 20.211], [3.856, 7.65, 22.168], [4.997, 0.593, 18.586], [9.655, 3.563, 13.538], [4.892, 7.641, 18.472], [6.662, 4.141, 22.231], [3.819, 9.41, 20.212], [0.969, 0.682, 16.763], [2.503, 4.13, 18.355], [3.854, 4.148, 22.178], [5.232, 7.644, 20.702], [7.814, 5.893, 21.8], [2.194, 5.998, 16.754], [1.417, 7.648, 22.22], [9.07, 2.397, 20.219], [5.226, 0.646, 20.701], [6.225, 4.095, 16.913], [2.153, 2.385, 16.593], [7.26, 5.81, 16.467], [10.476, 0.649, 20.703], [2.401, 9.024, 16.276], [6.234, 0.722, 16.956], [3.681, 9.333, 18.076], [6.667, 7.644, 22.227], [3.656, 5.971, 18.175], [3.833, 8.901, 14.799], [7.814, 9.397, 21.797], [3.536, 2.341, 18.09], [10.257, 0.736, 18.489], [4.98, 2.411, 16.683], [2.564, 5.896, 21.797], [6.342, 9.395, 20.412], [2.563, 2.397, 21.806], [9.102, 4.148, 22.175], [4.578, 5.323, 16.389], [1.41, 0.646, 22.23], [10.331, 9.374, 16.718], [3.136, 7.062, 14.514], [10.154, 7.618, 18.609], [7.706, 0.726, 18.375], [9.101, 0.645, 22.176], [5.05, 4.229, 18.581], [5.7, 7.941, 15.102], [8.78, 5.894, 18.023], [6.659, 0.646, 22.226], [7.484, 2.356, 16.291], [3.852, 0.649, 22.174], [1.414, 4.15, 22.232], [10.479, 7.649, 20.699], [8.89, 2.409, 18.091], [0.959, 7.621, 17.067], [10.478, 4.145, 20.706], [7.791, 7.692, 17.87], [9.069, 5.899, 20.215], [9.106, 7.65, 22.168], [3.822, 5.894, 20.215], [2.563, 9.4, 21.796], [3.819, 2.401, 20.22], [5.226, 4.142, 20.706], [10.166, 2.374, 16.487], [6.343, 5.892, 20.416], [1.101, 4.17, 16.896], [4.692, 10.012, 16.295], [7.428, 9.625, 16.444], [10.22, 5.904, 16.621], [9.083, 1.881, 14.462], [7.712, 4.092, 18.286], [0.704, 4.768, 13.06], [0.551, 0.618, 14.632], [7.168, 7.709, 15.966], [2.705, 9.998, 13.568], [4.39, 4.787, 13.886], [2.36, 7.751, 18.496], [2.457, 0.498, 18.167], [8.369, 7.673, 14.94], [3.435, 5.416, 14.981]]}, "run_times": ["melt and quench of 2 cells with the learned potential PET-MAD, 64 runs (156 atoms): 1,928 to 7,287 s each on 4 vCPUs (AMD EPYC, Intel Xeon).", "r²SCAN relaxation, 128 runs (156 atoms): 80 to 894 s each on 16 vCPUs (AMD EPYC, Intel Xeon).", "HSE06 single point, 4 runs (156 atoms): 507 to 569 s each on 16 vCPUs (AMD EPYC)."]}